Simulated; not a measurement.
{"step": "CHCN* → CH* + CN*", "face": "NiSi₂(111)", "about": "Part of a network of reactions for the thermal atomic layer deposition of NiSi2 on itself. The slab was cut from the crystal at rev-vdW-DF2's lattice (a = 5.437 Å), and is 10.9 Å thick, with its lowest 50% of atoms held and Si outermost. In rev-vdW-DF2 it had the lowest surface energy of 18 endings of 9 low-index faces that aren't polar, each in its smallest cell, at chemical potentials midway between those of the film's equilibria with its two neighbouring solids. In rev-vdW-DF2's tests of this slab with Cl, CO and an adatom, a finer k-mesh than the energies' moved an energy of adsorption by up to 0.02 eV (2.5%), a wider cell (where the site was the same) by 0.009 eV (1.1%), and more held layers by 0.01 eV (1.2%), where the percentages are of those energies' mean size.", "method": "Plane-wave PAW DFT in our DFT code. rev-vdW-DF2 made the structures and vibrations, from starts that learned potentials proposed, and r²SCAN+rVV10, optB88-vdW and RPBE are single points on those structures. optB88-vdW is close kin to rev-vdW-DF2, so their agreement shows little, and RPBE has no dispersion, so it binds large fragments too weakly. A star marks what is adsorbed. Each fragment is alone in its cell on a clean face, where a film that grows is crowded and rough. Energies are electronic, with no zero-point energy unless they say so. The slab is Ni36Si72, with its lowest 54 atoms held, in a cell of 1.15 nm² by 27.5 Å, with a dipole correction. Its k-mesh is 2×2 shifted for structures and 3×3 shifted for energies, which are extrapolated from a Gaussian smearing of 0.2 eV. Each energy had a search for lower electronic states. rev-vdW-DF2's also tested for a magnet, and the other methods have spin only where it found one. Wavenumbers are with the slab held still, so by the reduced mass the stretch of a bond to one of its atoms is too low, by up to about half where that atom is much the lighter. Reactants and products are each at their lowest found, and apart, from runs that aren't among those timed here. Atoms count as bonded within 1.22 times the sum of their covalent radii plus 0.1 Å, and hollows of different stacking aren't told apart.", "search": "The learned potential PET-MAD began 18 scans and 40 guesses with the bonds half made, and refined the lowest, which it also tried at 24 other places. Another learned potential climbed from 32 copies of the lowest tops. DFT tried 2 of the lowest paths, and a lower one may exist. Moves between sites and conformers are taken to be faster than the step. One calculator jumped between all these structures, which is the likely cause of any warning on its trajectory's energy.", "known_errors": ["Against 15 barriers of small molecules on Ru, Rh, Ir and NiAl, derived from measurements (three are those of functionals that match molecular beams, one of them RPBE), the mean absolute error was 0.41 eV (46% of the mean size) in rev-vdW-DF2, 0.50 (55%) in r²SCAN+rVV10, 0.35 (39%) in optB88-vdW and 0.16 (18%) in RPBE. On average rev-vdW-DF2 put the 7 from the gas 0.56 eV (77%) too low, the 5 splittings on the surface 0.29 eV (31%) too low and the 3 recombinations 0.28 eV (22%) too high. In rev-vdW-DF2, 29 differences between them of over 0.2 eV (0.87 on average) were 58% off, and 86% had the right sign. So rev-vdW-DF2 missed our pass mark (0.2 eV and 25%, with differences under 50% off and 85% right in sign). RPBE met it. Trends between faces are barely tested. No measured case had a halogen, a precursor or a large ligand, or was on Mo or a silicide.", "A random 162 steps were searched again on PET-MAD alone, about three times as hard and from another seed. In rev-vdW-DF2 its top was over 0.1 eV lower (about 14% of a typical barrier) in 24, and that much higher in 11. Only 10 of the lower ones were converged saddles that lead to the products, and those were at most 0.5 eV lower.", "As a test of the program alone, VASP made r²SCAN+rVV10 single points on the same structures for 1099 steps of smaller fragments without spin. Its barriers differed from our DFT code's by a mean 0.004 eV (0.6% of their mean size), and by at most 0.03."], "outcome": "The top is a saddle that was converged on DFT's forces, with a negative curvature along its mode. DFT relaxations from its two sides gave the structures before and after it. Those could stop at 0.05 eV/Å, so either may be a shelf and no true minimum.", "top_above_the_reactants_eV": {"rev-vdW-DF2": 1.81, "r²SCAN+rVV10": 1.98, "optB88-vdW": 1.76, "RPBE": 1.8, "range": "0.22 eV, 12% of their mean size (0.22 eV without RPBE)"}, "reaction_energy_eV": {"rev-vdW-DF2": 0.86, "r²SCAN+rVV10": 1.02, "optB88-vdW": 0.78, "RPBE": 0.68, "range": "0.34 eV, 41% of their mean size (0.24 eV without RPBE)", "signs": "agree"}, "rates": {"about": "By transition-state theory, at kT/h over the highest in free energy of the top and the two sides, with no tunnelling, diffusion or count of equivalent paths. Where two fragments meet, a constant is per site, and is to be multiplied by both coverages. The adsorbate's atoms vibrate harmonically on a rigid slab, with imaginary modes and those under 50 cm⁻¹ raised to that, which understates the entropy of what is loosely bound.", "°C": [200, 300, 400], "forward": {"rev-vdW-DF2_zero_point_change_to_the_top_eV": -0.07, "rev-vdW-DF2_prefactor_over_the_top_at_300_°C_per_s": "5.3e+12", "log10_rate_constant_per_s": {"rev-vdW-DF2": [-5.9, -2.6, -0.3], "r²SCAN+rVV10": [-7.7, -4.1, -1.6], "optB88-vdW": [-5.4, -2.2, 0.1], "RPBE": [-5.8, -2.5, -0.2], "range": [2.3, 1.9, 1.7], "range_without_RPBE": [2.3, 1.9, 1.7]}}, "backward": {"rev-vdW-DF2_zero_point_change_to_the_top_eV": -0.02, "rev-vdW-DF2_prefactor_over_the_top_at_300_°C_per_s": "8.3e+11", "log10_rate_constant_per_s": {"rev-vdW-DF2": [2.0, 3.8, 5.0], "r²SCAN+rVV10": [1.8, 3.6, 4.8], "optB88-vdW": [1.6, 3.4, 4.7], "RPBE": [0.1, 2.2, 3.6], "range": [1.9, 1.6, 1.4], "range_without_RPBE": [0.4, 0.4, 0.3]}}}, "in_rev-vdW-DF2": {"apart": {"CHCN*": "C to 1 Si; N to 1 Si", "CH*": "C to 1 Ni and 2 Si", "CN*": "C to 1 Si"}, "along_the_path": {"before": {"eV_against_the_top_on_the_structures_mesh": -1.83, "parting_C1–C3_Å": 1.32, "bonded": "C to 1 Si; N to 1 Si"}, "top": {"eV_against_the_top_on_the_structures_mesh": 0.0, "parting_C1–C3_Å": 2.08, "bonded": "C to 2 Si; N to 1 Si"}, "after": {"eV_against_the_top_on_the_structures_mesh": -0.67, "parting_C1–C3_Å": 4.33, "bonded": "C to 1 Ni and 2 Si; N to 1 Si"}}, "at_the_top": {"bonds_to_the_slab_Å": {"C1–Si(s)": [1.96, 1.96], "N4–Si(s)": [1.8]}, "own_bonds_Å": {"C1–H2": 1.1, "C3–N4": 1.2}, "bader_charge_e": -1.95, "bader_charges_e": {"C1": -1.2, "H2": 0.07, "C3": 0.83, "N4": -1.66}, "work_function_eV": {"clean": 4.74, "with_it": 5.01}, "largest_move_of_a_slab_atom_Å": 0.34, "wavenumbers_cm-1": "437i 142 176 292 372 447 487 494 883 914 1822 3026", "structure_Å": "C1 0.00 0.00 1.22; H2 -0.63 -0.37 2.03; C3 1.53 0.88 2.31; N4 2.46 1.42 1.77; Si(s) 0.96 -1.35 0.17; Si(s) -0.69 1.50 0.17; Si(s) 2.92 1.68 0.06"}}, "run_times": ["a search for a fragment's poses with the learned potential PET-MAD (112 atoms): 867 s on 16 vCPUs (Intel Xeon).", "a search for a step's saddles with the learned potential PET-MAD (112 atoms): 602 s on 16 vCPUs (AMD EPYC).", "rev-vdW-DF2 search for a saddle and its ends in our DFT code, with the learned potential PET-MAD choosing the steps (112 atoms): 858 s on 16 vCPUs (AMD EPYC).", "rev-vdW-DF2 relaxation of a slab in our DFT code (108 atoms): 33 s on 16 vCPUs (AMD EPYC).", "rev-vdW-DF2 single point on a slab in our DFT code, with a search for lower electronic states, 3 runs (108 to 112 atoms): 26 to 318 s each on 16 vCPUs (AMD EPYC).", "r²SCAN+rVV10 single point on a slab in our DFT code, with a search for lower electronic states, 2 runs (108 to 112 atoms): 128 to 277 s each on 16 vCPUs (AMD EPYC, Intel Xeon).", "optB88-vdW single point on a slab in our DFT code, with a search for lower electronic states, 2 runs (108 to 112 atoms): 47 to 101 s each on 16 vCPUs (AMD EPYC, Intel Xeon).", "RPBE single point on a slab in our DFT code, with a search for lower electronic states, 2 runs (108 to 112 atoms): 43 to 45 s each on 16 vCPUs (AMD EPYC).", "searches for saddles and their ends with a learned potential, and not DFT (112 atoms): 18 s on one shared H100.", "rev-vdW-DF2 force constants of an adsorbate by finite differences in our DFT code (112 atoms): 703 s on 16 vCPUs (Intel Xeon)."]}